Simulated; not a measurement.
{"formula": "Ba0.631Sr0.369O", "space_group": "Fm-3m", "property": "random alloy", "of": {"alloy": "Ba1-xSrxO", "x": 0.369}, "method": {"name": "r²SCAN on a special quasirandom cell of 130 atoms, at 0 K and without the entropy of mixing; the gap is HSE06's without spin–orbit coupling, self-consistent on one k-point, plus what a dense mesh adds in the end members, and with degenerate band edges averaged", "program": "The DFT code, and icet 4.0 for the arrangement", "known_error": "In our tests on 150 semiconductors to which it gave 1 to 4 eV, HSE06 missed the measured gap by 0.3 eV on average, and was up to about 1 eV too narrow in ionic ones; in 15 alloys, mostly of tetrahedral semiconductors, its bowing was 0.2 eV off on average."}, "notes": ["The gap with spin–orbit coupling is HSE06's, less the 0.04 eV that the coupling takes from the end members' gaps in r²SCAN, in proportion.", "The distances are means over each shared site's 6 nearest atoms.", "The formation energy is relative to bcc Ba, fcc Sr (ferromagnetic in r²SCAN, unlike the real metal; the moments lower it by about 8 meV per atom) and O₂ molecules.", "Our list of phases has no other structure of this formula, so none was compared."], "structure": {"cell": {"a": 5.409}, "sites": [[{"Ba": 0.631, "Sr": 0.369}, "4a", 0, 0, 0], ["O", "4b", 0.5, 0.5, 0.5]], "relaxed_in": "r²SCAN", "starting_structure": "one between the relaxed BaO and SrO, both begun in the structure of BaO, which is a measured one from the Crystallography Open Database"}, "values": {"band_gap_eV": 3.69, "band_gap_with_spin_orbit_eV": 3.65, "gap_type": "direct", "valence_top_at": "X", "conduction_bottom_at": "X", "bowing_at_this_x_eV": 0.89, "end_members_gaps_in_this_structure_eV": {"BaO": 3.32, "SrO": 4.79}, "mixing_energy_meV_per_atom": 23.0, "interaction_parameter_eV_per_shared_site": 0.197, "formation_energy_eV_per_atom": -2.816, "density_g_per_cm3": 5.67, "volume_Å3_per_atom": 19.78, "volume_above_vegards_law_percent": 0.4, "mean_nearest_neighbour_distances_Å": {"Ba–O": 2.74, "Sr–O": 2.64}}, "ground_state": {"method": "r²SCAN", "program": "dft", "energy_above_hull_meV_per_atom": 23}, "notes_on_the_results": {"notes": ["The bowing is of the gap at X, which is 3.32 eV in BaO and 4.89 in SrO.", "The structure is the supercell's average, in BaO's symmetry, and the atoms lie up to 0.23 Å from its sites. A learned potential took the relaxation's first steps, and DFT finished it."]}, "run_times": {"this_property": ["The learned potential PET-MAD, first guess at the structure, which DFT may not use, 2 runs (2 atoms): 9 to 14 s each on 4 vCPUs (AMD EPYC).", "r²SCAN single point, 6 runs (2 atoms): from 4 s (6×6×6 k-mesh, spin-polarised) to 7 s (520 k-points) on 4 vCPUs, summing to 29 s.", "r²SCAN relaxation, 2 runs (2 atoms, 4 steps): 4 s (7×7×7 k-mesh) and 5 s (6×6×6 k-mesh) on 4 vCPUs.", "r²SCAN relaxation (130 atoms, 2×2×2 k-mesh, 4 steps): 2.4 min on 16 vCPUs (AMD EPYC).", "r²SCAN single point with band energies, 8 runs (2 atoms): from 4 s (6×6×6 k-mesh, bands at 17 k-points) to 5 s (6×6×6 k-mesh, bands at 68 k-points) on 4 vCPUs, summing to 33 s.", "r²SCAN single point with band energies (130 atoms, 1 k-point, bands at 3 k-points): 39 s on 16 vCPUs (AMD EPYC).", "The learned potential PET-MAD, relaxations of the shaken end members, with the choice of their supercell (130 atoms): 64 s on 4 vCPUs (AMD EPYC).", "HSE06 single point with band energies, 4 runs (2 atoms, bands at 2 k-points): from 4 s (5×5×5 k-mesh) to 8 s (65 k-points) on 16 vCPUs (AMD EPYC), summing to 23 s.", "icet and the learned potential PET-MAD, search for a special quasirandom structure, and its relaxation to start DFT from (130 atoms): 52 s on 4 vCPUs (AMD EPYC).", "r²SCAN+SOC single point with band energies, 2 runs (2 atoms, 65 k-points, bands at 2 k-points): 5 to 6 s each on 4 vCPUs (AMD EPYC).", "HSE06 single point with unfolded bands (130 atoms, 1 k-point, bands at 1 k-point): 13 min on 32 vCPUs (AMD EPYC).", "Together these used 8.2 vCPU-hours.", "Its runs, timed or not, include those on its pure end members."]}}